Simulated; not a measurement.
{"formula": "Cd2MnI6", "space_group": "P-31m", "property": "magnetic ground state among collinear orders", "method": {"name": "r²SCAN+U+rVV10 (U = 1.7 eV on Mn)", "program": "dft", "known_error": "On oxides and halides with a U in our tests, it told rightly whether a magnet has a net moment or is an antiferromagnet in 158 of 184, missed measured ordered moments by 0.3 μB on average, and gave an order to 10 of 11 that really have none. Its competing phases and elements may have used any of our builds. Put on one zero, their energies agreed within 0.13 meV per atom in nine of ten, but about one magnetic run in fifty ended in another state."}, "notes": ["The moments are spins alone, and a site's is that within a sphere whose radius is about 0.4 of its atom's shortest bond.", "The values with spin–orbit coupling rest on a further run, with no atom moved and the spins started along c. All the others leave it out.", "In our tests on five chlorides and bromides, the gap in r²SCAN with a U was up to 1.5 eV too narrow.", "With spin–orbit coupling a gap in r²SCAN+U+rVV10 is usually too narrow, so it needn't be nearer the real one than the gap without."], "caution": "Some of these results are doubtful; see the notes after them.", "values": {"magnetic_order": "antiferromagnetic", "kind_of_order_is_decided_in_this_method": true, "net_moment_μB_per_formula_unit": 0.0, "site_moments_μB": {"Mn": [4.63, -4.63]}, "with_spin_orbit": {"sizes_of_spin_moments_μB": {"Mn": 4.63}}, "without_it_on_the_same_k_points": {"sizes_of_spin_moments_μB": {"Mn": 4.63}}, "list_of_orders": [{"order": "the ground state's order (spins opposed in none of the Mn–Mn pairs at 6.88 Å and 2/3 at 7.30 Å)", "energy_meV_per_magnetic_atom": -0.9}, {"order": "spins opposed in all of the Mn–Mn pairs at 6.88 Å and 2/3 at 7.30 Å", "energy_meV_per_magnetic_atom": -0.8}, {"order": "spins opposed in all of the Mn–Mn pairs at 6.88 Å and none at 7.30 Å", "energy_meV_per_magnetic_atom": -0.5}, {"order": "parallel spins", "energy_meV_per_magnetic_atom": 0}]}, "structure": {"cell": {"a": 7.299, "c": 6.882}, "sites": [["Cd", "2c", "1/3", "2/3", 0], ["Mn", "1a", 0, 0, 0], ["I", "6k", 0.3264, 0, 0.2473]], "relaxed_in": "r²SCAN+U+rVV10 (U = 1.7 eV on Mn)", "starting_structure": "a calculated one, made by putting other elements into a structure from the Materials Project or the Crystallography Open Database and relaxing it with the learned potential PET-OMat"}, "ground_state": {"method": "r²SCAN+U+rVV10", "program": "dft", "energy_above_hull_meV_per_atom": 2}, "notes_on_the_results": {"notes": ["By their coarse meshes of k-points, the list's energies can be several meV off.", "The lowest orders that were compared lie within 1 meV per magnetic atom of each other, so in this method the crystal would order only below about 10 K, if at all, unless other pairs of spins couple more strongly.", "Spins are parallel out to 6.88 Å, and opposed in 2/3 of the Mn–Mn pairs at 7.30 Å and in 2/3 at 10.03 Å. The spins form alternating (100) layers, 6.3 Å apart. With its spins parallel, the net moment is 5.00 μB per formula unit, which counts the spin outside the spheres too.", "This is the lowest state found from eight collinear starts. The list's distances and energies, per Mn, are from rougher runs with fewer k-points, on the structure relaxed from parallel spins. With the full k-points, and relaxed only where that promised a gain, this state lies 0.9 meV per Mn below parallel spins. Relaxing this order promised next to no gain, so its structure is the one to which the parallel start relaxed.", "The ground state's band edges weren't searched for again with spin–orbit coupling, so its gap with that may be too wide."]}}